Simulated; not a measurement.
{"formula": "Ca6Zn5Ga", "space_group": "Cmmm", "property": "relaxed structure and formation energy", "method": {"name": "r²SCAN", "program": "dft", "known_error": "On alloys and other crystals with few anions or none in our tests, it missed measured formation enthalpies by 0.05 eV per atom and volumes by 1.5% on average. Its competing phases and elements may have used any of our builds. Put on one zero, their energies agreed within 0.13 meV per atom in nine of ten, but about one magnetic run in fifty ended in another state."}, "notes": ["A learned potential took the relaxation's first steps, and DFT finished it. No distortion of lower symmetry was looked for, except any that an order of spins or orbitals brings, so the crystal may be unstable against one.", "The hull is built from a list of measured and predicted phases of these elements, in the same method. Most of those were relaxed by a learned potential and then loosely by DFT, which in a few left the potential's cell as it was.", "The states at the Fermi level are averaged over about 0.1 eV.", "A label such as Ca1 counts that element's sites, in the structure's order.", "The formation energy is relative to fcc Ca, hcp Zn and α-Ga.", "Our list of phases has no other structure of this formula, so none was compared."], "structure": {"cell": {"a": 5.146, "b": 15.47, "c": 7.348}, "sites": [["Ca", "4k", 0, 0, 0.2498], ["Ca", "8n", 0, 0.3337, 0.2497], ["Zn", "2b", 0.5, 0, 0], ["Zn", "4i", 0, 0.1673, 0], ["Zn", "4j", 0, 0.1653, 0.5], ["Ga", "2c", 0.5, 0, 0.5]], "relaxed_in": "r²SCAN", "before_relaxation": {"source": "a calculated one from the Alexandria database", "space_group": "Cmmm", "cell": {"a": 5.165, "b": 15.472, "c": 7.469}, "sites": [["Ca", "4k", 0, 0, 0.25], ["Ca", "8n", 0, 0.3336, 0.2495], ["Zn", "2b", 0.5, 0, 0], ["Zn", "4i", 0, 0.1665, 0], ["Zn", "4j", 0, 0.1651, 0.5], ["Ga", "2c", 0.5, 0, 0.5]]}}, "values": {"formation_energy_eV_per_atom": -0.278, "energy_above_hull_meV_per_atom": 32, "cohesive_energy_eV_per_atom": 2.17, "band_gap_eV": 0.0, "states_at_fermi_level_per_eV_per_atom": 0.6, "unenhanced_sommerfeld_coefficient_mJ_per_K2_per_mol_of_atoms": 1.41, "density_g_per_cm3": 3.62, "volume_Å3_per_atom": 24.37, "magnetic_order": "none", "dimensions_of_bonding": 3, "is_polar": false, "nearest_neighbours_Å": {"Ca–Zn": 3.15, "Ca–Ga": 3.16}, "neighbours": {"Ca1": "6 Zn (2 at 3.15, 2 at 3.16 and 2 at 3.17 Å), 2 Ga at 3.16 Å and 6 Ca (4 at 3.64, 1 at 3.67 and 1 at 3.68 Å)", "Ca2": "7 Zn (6 at 3.16 and 1 at 3.19 Å), 1 Ga at 3.16 Å and 6 Ca at 3.64 to 3.68 Å", "Zn1": "8 Ca at 3.16 Å [cube]", "Zn2": "8 Ca (6 at 3.16 and 2 at 3.17 Å)", "Zn3": "8 Ca (2 at 3.15, 4 at 3.16 and 2 at 3.19 Å)", "Ga": "8 Ca at 3.16 Å"}, "shortest_distances_of_other_pairs_Å": {"Zn–Ga": 3.63, "Zn–Zn": 3.63}, "lowest_mixture_of_other_formulas": [{"formula": "CaZn2", "space_group": "Imma", "share_of_atoms": 0.386, "formation_energy_eV_per_atom": -0.318, "structure_is_from": "the Materials Project"}, {"formula": "CaZn", "space_group": "Pnma", "share_of_atoms": 0.318, "formation_energy_eV_per_atom": -0.252, "structure_is_by_analogy": true}, {"formula": "Ca28Ga11", "space_group": "Imm2", "share_of_atoms": 0.295, "formation_energy_eV_per_atom": -0.362, "structure_is_from": "the Materials Project"}], "energy_above_that_mixture_meV_per_atom": 32}, "notes_on_the_results": {"notes": ["The relaxed crystal is itself among the listed phases, one from Alexandria.", "No lower state came from starting with parallel or opposed spins."]}, "run_times": {"relaxation_and_ground_state": ["The learned potential PET-MAD, first guess at the structure, which DFT may not use (12 atoms): 19 s on 4 vCPUs (AMD EPYC).", "r²SCAN single point, 2 runs (12 atoms): 13 s (144 k-points, light settings) and 44 s (48 k-points, spin-polarised) on 4 vCPUs (AMD EPYC).", "r²SCAN single point, 9 runs (12 atoms): from 7 s (320 k-points) to 24 s (144 k-points, spin-polarised, light settings) on 16 vCPUs (AMD EPYC), summing to 2.0 min.", "r²SCAN relaxation, 2 runs (12 atoms, 4 steps): 11 s (144 k-points) and 19 s (320 k-points) on 16 vCPUs (AMD EPYC).", "r²SCAN single point with band energies (12 atoms, 160 k-points, bands at 152 k-points): 20 s on 16 vCPUs (AMD EPYC).", "Together these used 50 vCPU-minutes."]}}